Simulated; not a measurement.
{"defect": "a vacancy of P", "place": "8.2 Å into the InP from interface 1, the (001) interface of In₀.₅Ga₀.₅As under InP", "stack": "In₀.₅Ga₀.₅As on InP(001)", "series": ["the P vacancy in a stack of In₀.₅Ga₀.₅As on InP(001), by its depth at interface 1, the (001) interface of In₀.₅Ga₀.₅As under InP"], "model": "The clean cell has 192 atoms and is 11.8 × 11.8 Å in the plane. It repeats 19 Å of In₀.₅Ga₀.₅As and 16 Å of InP, with no vacuum. The cell is a coherent (001) superlattice of 19 Å of In₀.₅Ga₀.₅As and 16 Å of InP, with InP's r²SCAN lattice constant in the plane (a = 5.907 Å). The In₀.₅Ga₀.₅As is stretched by 0.3%. An alloy is ordered, so that each site's four neighbours have their sublattice's mean composition, and its band edges differ somewhat from a random one's. Both interfaces have In–As bonds. It was built from the ideal lattices, and r²SCAN relaxed its atoms and its period.", "method": "Plane-wave PAW DFT in our DFT code, with waves that fade out about a cutoff of 510 eV and end at 561, the one k-point (¼, ¼, ¼) and 0.01 eV of Gaussian smearing. The meta-GGA r²SCAN and the screened hybrid HSE06 each relaxed all the atoms, at a fixed lattice. The learned potential PET-MAD, which knows no charge, relaxed 70 starts near this site and proposed 24 forms. Rough neutral single points, and then the relaxed states' orbitals, suggested which charges could be stable with the Fermi level between about -0.5 and 1.2 eV on HSE06's scale below. No charge past ±4 was tried, nor past ±2 in a cell that differs from the clean one only by an O atom or an added H. r²SCAN relaxed the likeliest forms, and some that were built by rule, with the charge +3, +2, +1, 0, −1, −2, −3 or −4. In each charge that it held, it also relaxed any new form among the lowest two that another learned potential found from those forms and 32 or more distortions. That search had two rounds, whose starts and forms are counted together, repeats included. The second had more and other distortions, and handed up to twice as many forms to r²SCAN. HSE06 relaxed the lowest of them and further starts, with the charge +1, 0, −1, −2 or −3. Each charge's lowest state was then solved again, in every functional, with a free spin and a search for lower electronic states. A charge counts only if it stays at the defect. Its periodic images are removed by this study's own solution of Komsa and Pasquarello's model, with a Gaussian charge and a fitted dipole between layers of calculated permittivity, lined up at the far atoms. As a check, HSE06 relaxed each state again in a cell of twice the area, without that search. A layer's band edges are calculated apart, in the same functional on a k-mesh, and lined up by the potential at its inner atoms. They are the bulk material's, and lack a thin layer's confinement, though a monolayer's are those of the lone sheet. A crystal's have r²SCAN's shift from spin–orbit coupling, which nothing else has, and a glass's lie in the tails of its bands. No energy has vibrations or temperature.", "known_errors": "Against 10 measured levels of dangling bonds at Si and SiC under SiO₂, HSE06 was 0.58 eV off on average (28% of the gap). That failed our check, as it did no better between like cases than predicting no change. On Si its +1/0 levels were on average 0.31 eV too low (28%), and its 0/−1 levels 0.13 eV too high (12%). On SiC those of a C adatom over a second-layer C, which may not be the measured centre, were 2.01 eV too high (62%). Against 46 measured levels of main-group defects in bulk crystals, placed in the middle of such stacks' channels, HSE06 gave a value for 43, and was 0.13 eV off on average (7% of the gap). That missed our marks, but beat predicting no change between like cases. Against 24 measured levels of transition metals placed likewise, HSE06 was 0.18 eV off on average (13% of the gap). That passed our check. Against 7 measured valence offsets of heterojunctions, HSE06 was 0.12 eV off on average (23% of their size). That missed our marks, but beat predicting no change between like cases. HSE06's isotropic hyperfine couplings were a median of 22% from 9 measured ones. That missed our marks, but beat predicting no change between like cases. This stack's HSE06 barrier for holes from In₀.₅Ga₀.₅As into InP, as a mean over its interfaces, is 0.11 eV (33%) over the median of 3 laboratories' measurements. A 4×4 k-mesh moved r²SCAN's formation energies of seven defects by up to 0.03 eV (about 1%) in a stack on Si that is 12 Å wide, and a Si vacancy's by 0.18 eV (about 5%) in one of 11 Å. The search for forms had one round unless the method says two, and it can miss a lower one, above all in a glass. After one round, a harder search put some charge over 0.1 eV lower in r²SCAN in 18 of 70 random defects, by 0.55 eV on average (19% of those formation energies) and up to 1.3. After two, a third round did so in 8 of 50 others, by 0.47 eV on average (23% of those formation energies) and up to 1.0. A state with fewer than two unpaired electrons had our DFT code's light search for lower electronic states, and its standard one lowered none of 180 such states. In 139 defects, VASP's r²SCAN levels on the same structures differed by 0.02 eV on average (0.8% of the first layer's HSE06 gap).", "notes": ["At a level outside the gap of In₀.₅Ga₀.₅As, one of the two charges would in time give its carrier to those bands. It stays at the defect here, since this thin cell's gap is wider or its own atoms hold it."], "conventions": "Edges, levels and orbitals count from each functional's own valence edge of In₀.₅Ga₀.₅As, where that layer comes nearest to the defect. A formation energy has the Fermi level there, and exchanges atoms with black P. A solid element has its r²SCAN structure, a dense k-mesh, and no spin unless it's Cr, Mn, Fe, Co or Ni. Atoms keep their numbers in the clean stack. The near atoms' places count from the defect's centre, with z across the layers. Each is at its periodic image nearest that, so a bond may cross the cell's edge. An IAO charge is an atom's charge in our DFT code's intrinsic atomic orbitals. A distortion includes any shift of whole layers against each other, which so small a cell can exaggerate.", "the_site_in_the_clean_stack_in_HSE06": {"atoms": [{"atom": "P146", "bonds_angstrom": ["In 2.554", "In 2.556", "In 2.556", "In 2.557"], "bond_angles_degrees": [109.4, 109.4, 109.4, 109.4, 109.5, 109.7], "iao_charge": -0.32}], "distances_between_its_neighbours_angstrom": [4.17, 4.17, 4.17, 4.17, 4.18, 4.18]}, "band_edges_eV": {"HSE06": {"In₀.₅Ga₀.₅As": {"valence": 0.0, "conduction": 0.51}, "InP": {"valence": -0.46, "conduction": 0.86}}, "HISS": {"In₀.₅Ga₀.₅As": {"valence": 0.0, "conduction": 0.83}, "InP": {"valence": -0.5, "conduction": 1.2}}, "TASK": {"In₀.₅Ga₀.₅As": {"valence": 0.0, "conduction": 0.82}, "InP": {"valence": -0.47, "conduction": 1.32}}, "r²SCAN": {"In₀.₅Ga₀.₅As": {"valence": 0.0, "conduction": 0.19}, "InP": {"valence": -0.42, "conduction": 0.58}}, "G₀W₀ from HSE06, in the bulk crystal, on HSE06's scale, with no like correction to the defect's levels": {"known_error": "G₀W₀'s edges aren't shown to be better than the hybrids'. It has no vertex terms or vibrations, its gap of Si is 1.41 eV, or 26% over the 1.12 measured at room temperature, and a start from r²SCAN made seven crystals' gaps 6 to 15% narrower.", "In₀.₅Ga₀.₅As": {"valence": -0.54, "conduction": 0.13}, "InP": {"valence": -1.03, "conduction": 0.44}}}, "lowest held charges as the Fermi level rises through the gap of In₀.₅Ga₀.₅As": {"HSE06": ["+1"], "HISS": ["+1", "−1"], "TASK": ["+1", "−1"], "r²SCAN": ["+1"]}, "charge_transition_levels": [{"charges": "+1/0", "eV": {"HSE06": 0.68, "HISS": 0.9, "TASK": 0.53, "r²SCAN": 0.4}, "against In₀.₅Ga₀.₅As": {"over the conduction edge": ["HSE06", "HISS", "r²SCAN"], "in the gap": ["TASK"]}, "in_HSE06": {"both_charges_can_be_the_lowest": false, "from the edges of In₀.₅Ga₀.₅As, eV": {"over_valence": 0.68, "under_conduction": -0.16}, "from the edges of InP, eV": {"over_valence": 1.14, "under_conduction": 0.18}, "at the fixed atoms of charge +1": {"vertical_level_eV": 1.1, "relaxation_energy_eV": 0.42}, "at the fixed atoms of charge 0": {"vertical_level_eV": 0.35, "relaxation_energy_eV": 0.32}, "eV in a cell of twice the area": 0.71}}, {"charges": "+1/−1", "eV": {"HSE06": 0.58, "HISS": 0.82, "TASK": 0.44, "r²SCAN": 0.33}, "against In₀.₅Ga₀.₅As": {"over the conduction edge": ["HSE06", "r²SCAN"], "in the gap": ["HISS", "TASK"]}, "in_HSE06": {"both_charges_can_be_the_lowest": true, "mass_weighted_distortion_angstrom_root_u": 17.5, "note": "The two charges differ in their bonds, so the distortion and any relaxation energy include that rebonding, which may have a barrier.", "from the edges of In₀.₅Ga₀.₅As, eV": {"over_valence": 0.58, "under_conduction": -0.07}, "from the edges of InP, eV": {"over_valence": 1.05, "under_conduction": 0.28}, "eV in a cell of twice the area": 0.56}}, {"charges": "0/−1", "eV": {"HSE06": 0.49, "HISS": 0.73, "TASK": 0.35, "r²SCAN": 0.26}, "against In₀.₅Ga₀.₅As": {"in the gap": ["HSE06", "HISS", "TASK"], "over the conduction edge": ["r²SCAN"]}, "in_HSE06": {"both_charges_can_be_the_lowest": false, "note": "The two charges differ in their bonds, so the distortion and any relaxation energy include that rebonding, which may have a barrier.", "from the edges of In₀.₅Ga₀.₅As, eV": {"over_valence": 0.49, "under_conduction": 0.02}, "from the edges of InP, eV": {"over_valence": 0.95, "under_conduction": 0.37}, "at the fixed atoms of charge 0": {"vertical_level_eV": 1.03, "relaxation_energy_eV": 0.54}, "at the fixed atoms of charge −1": {"vertical_level_eV": 0.08, "relaxation_energy_eV": 0.41}, "eV in a cell of twice the area": 0.42}}], "U = E(q+1) + E(q−1) − 2E(q), in eV, by q": {"0": {"HSE06": -0.19, "HISS": -0.17, "TASK": -0.19, "r²SCAN": -0.14}, "−1": {"r²SCAN": 0.82}}, "charge_states": [{"charge": "+1", "formation_energy_eV": {"HSE06": 2.4, "HISS": 2.64, "r²SCAN": 2.59}, "in_HSE06": {"net_spin_moment_mu_B": 0, "atoms": [{"atom": "In138", "bonds_angstrom": {"P151": 2.591, "P136": 2.596, "P129": 2.652}, "bond_angles_degrees": [99.6, 99.8, 104.7], "iao_charge": 0.17, "iao_charge_in_the_clean_stack": 0.32}, {"atom": "In142", "bonds_angstrom": {"P130": 2.493, "P134": 2.495, "P150": 2.498}, "bond_angles_degrees": [116.0, 117.2, 117.6], "iao_charge": 0.41, "iao_charge_in_the_clean_stack": 0.32}, {"atom": "In154", "bonds_angstrom": {"P168": 2.586, "P152": 2.597, "P162": 2.648}, "bond_angles_degrees": [99.5, 100.0, 105.1], "iao_charge": 0.17, "iao_charge_in_the_clean_stack": 0.32}, {"atom": "In158", "bonds_angstrom": {"P161": 2.497, "P166": 2.503, "P149": 2.507}, "bond_angles_degrees": [114.3, 116.2, 116.7], "iao_charge": 0.38, "iao_charge_in_the_clean_stack": 0.32}], "distances_across_the_defect_angstrom": {"In138–In154": 3.3, "In138–In158": 4.18, "In154–In158": 4.19, "In138–In142": 4.28, "In142–In154": 4.29, "In142–In158": 4.83}, "largest_move_of_a_host_atom_angstrom": {"within 5 Å": 0.45, "beyond": 0.14}, "localised_orbitals": [{"eV": 1.07, "spin": "both", "filling": 0.0, "share_on_the_near_atoms": 0.61, "largest_shares": {"In142": 0.14, "In138": 0.13, "In154": 0.06, "In158": 0.06}}, {"eV": 1.27, "spin": "both", "filling": 0.0, "share_on_the_near_atoms": 0.62, "largest_shares": {"In142": 0.14, "In154": 0.13, "In138": 0.1, "P168": 0.04}}, {"eV": 1.36, "spin": "both", "filling": 0.0, "share_on_the_near_atoms": 0.69, "largest_shares": {"In158": 0.28, "In154": 0.07, "P149": 0.06, "P161": 0.06}}], "included_correction_for_periodic_images_eV": 0.04, "near_atoms_angstrom": {"In138": [-1.38, -1.17, -1.16], "In154": [-1.4, 1.16, 1.18], "In158": [1.64, -1.69, 1.68], "In142": [1.7, 1.74, -1.72], "P162": [-0.05, 2.77, 2.79], "P129": [-0.04, -2.78, -2.79], "P136": [-2.92, 0.01, -2.88], "P152": [-2.92, 2.9, -0.01], "P151": [-2.92, -2.91, 0.01], "P168": [-2.93, -0.01, 2.9], "P166": [2.95, 0.02, 2.94], "P134": [2.97, -0.02, -2.96], "P149": [2.97, -2.97, -0.02], "P150": [2.99, 2.98, 0.02], "P161": [-0.04, -3.01, 2.98], "P130": [-0.03, 3.01, -2.98], "In126": [1.43, -1.47, -4.42]}}, "change of HSE06's formation energy in a cell of twice the area, eV": 0.03, "higher_forms_without_the_electronic_search": {"r²SCAN": [{"eV_higher": 0.03, "net_spin_moment_mu_B": 0}]}}, {"charge": "0", "formation_energy_eV": {"HSE06": 3.08, "HISS": 3.54, "r²SCAN": 2.99}, "in_HSE06": {"net_spin_moment_mu_B": 1, "atoms": [{"atom": "In138", "bonds_angstrom": {"P151": 2.568, "P136": 2.589, "P129": 2.637}, "bond_angles_degrees": [101.4, 102.5, 108.1], "iao_charge": 0.18, "iao_charge_in_the_clean_stack": 0.32}, {"atom": "In142", "bonds_angstrom": {"P150": 2.568, "P130": 2.591, "P134": 2.625}, "bond_angles_degrees": [102.6, 103.5, 108.1], "iao_charge": 0.17, "iao_charge_in_the_clean_stack": 0.32}, {"atom": "In154", "bonds_angstrom": {"P152": 2.615, "P168": 2.674, "P162": 2.688}, "bond_angles_degrees": [94.4, 98.2, 99.1], "iao_charge": 0.15, "iao_charge_in_the_clean_stack": 0.32}, {"atom": "In158", "bonds_angstrom": {"P149": 2.501, "P166": 2.503, "P161": 2.504}, "bond_angles_degrees": [115.5, 115.6, 116.9], "iao_charge": 0.39, "iao_charge_in_the_clean_stack": 0.32}], "distances_across_the_defect_angstrom": {"In138–In154": 3.3, "In142–In154": 3.4, "In138–In142": 3.92, "In154–In158": 4.12, "In138–In158": 4.3, "In142–In158": 4.32}, "largest_move_of_a_host_atom_angstrom": {"within 5 Å": 0.63, "beyond": 0.16}, "hirshfeld_spins": {"In142": 0.24, "In138": 0.19, "P150": 0.06, "P151": 0.05}, "hyperfine_couplings_MHz": [{"atom": "In142", "isotope": "In-115", "isotropic": 2700.0, "principal_values": [2631.7, 2639.6, 2828.8]}, {"atom": "In138", "isotope": "In-115", "isotropic": 2171.6, "principal_values": [2118.0, 2127.4, 2269.5]}, {"atom": "In154", "isotope": "In-115", "isotropic": -412.1, "principal_values": [-439.5, -420.4, -376.6]}, {"atom": "P150", "isotope": "P-31", "isotropic": 211.6, "principal_values": [193.2, 197.0, 244.8]}], "localised_orbitals": [{"eV": 0.38, "spin": "up", "filling": 1.0, "share_on_the_near_atoms": 0.7, "largest_shares": {"In142": 0.2, "In138": 0.16, "In154": 0.06, "P150": 0.06}}, {"eV": 1.03, "spin": "down", "filling": 0.0, "share_on_the_near_atoms": 0.64, "largest_shares": {"In142": 0.18, "In138": 0.15, "In154": 0.06, "P150": 0.05}}, {"eV": 1.34, "spin": "up", "filling": 0.0, "share_on_the_near_atoms": 0.57, "largest_shares": {"In154": 0.11, "In138": 0.09, "In158": 0.08, "In142": 0.07}}, {"eV": 1.43, "spin": "down", "filling": 0.0, "share_on_the_near_atoms": 0.53, "largest_shares": {"In158": 0.14, "In138": 0.07, "In142": 0.06, "In154": 0.06}}], "included_correction_for_periodic_images_eV": 0.0, "near_atoms_angstrom": {"In154": [-1.22, 1.16, 1.0], "In138": [-1.48, -1.27, -1.21], "In142": [1.31, 1.48, -1.25], "In158": [1.68, -1.69, 1.67], "P162": [-0.03, 2.79, 2.78], "P129": [-0.05, -2.81, -2.81], "P168": [-2.83, 0.03, 2.81], "P134": [2.85, 0.05, -2.83], "P152": [-2.89, 2.89, -0.03], "P136": [-2.95, 0.01, -2.92], "P130": [0.0, 2.96, -2.92], "P166": [2.98, 0.03, 2.95], "P151": [-2.97, -2.97, 0.01], "P161": [-0.02, -3.0, 2.95], "P150": [2.98, 2.97, 0.01], "P149": [2.98, -2.98, -0.04], "In126": [1.45, -1.44, -4.37]}}, "change of HSE06's formation energy in a cell of twice the area, eV": 0.06, "higher_forms_without_the_electronic_search": {"r²SCAN": [{"eV_higher": 0.11, "net_spin_moment_mu_B": 1}]}}, {"charge": "−1", "formation_energy_eV": {"HSE06": 3.57, "HISS": 4.27, "r²SCAN": 3.25}, "in_HSE06": {"net_spin_moment_mu_B": 0, "atoms": [{"atom": "In138", "bonds_angstrom": {"P151": 2.57, "P129": 2.586, "P136": 2.752, "In158": 3.081}, "bond_angles_degrees": [96.9, 97.2, 101.1, 102.3, 108.8, 147.4], "iao_charge": 0.17, "iao_charge_in_the_clean_stack": 0.32}, {"atom": "In142", "bonds_angstrom": {"P150": 2.571, "P130": 2.587, "P134": 2.751, "In154": 3.077}, "bond_angles_degrees": [97.3, 97.5, 101.3, 102.3, 108.7, 146.7], "iao_charge": 0.17, "iao_charge_in_the_clean_stack": 0.32}, {"atom": "In154", "bonds_angstrom": {"P162": 2.575, "P152": 2.58, "P168": 2.754, "In142": 3.077}, "bond_angles_degrees": [96.1, 97.4, 101.3, 102.0, 108.7, 148.1], "iao_charge": 0.19, "iao_charge_in_the_clean_stack": 0.32}, {"atom": "In158", "bonds_angstrom": {"P161": 2.575, "P149": 2.581, "P166": 2.751, "In138": 3.081}, "bond_angles_degrees": [96.6, 97.9, 101.4, 101.9, 108.7, 147.3], "iao_charge": 0.19, "iao_charge_in_the_clean_stack": 0.32}], "distances_across_the_defect_angstrom": {"In142–In154": 3.08, "In138–In158": 3.08, "In154–In158": 3.83, "In138–In154": 3.83, "In142–In158": 3.86, "In138–In142": 3.88}, "new_bonds_angstrom": {"In138–In158": 3.08, "In142–In154": 3.08}, "largest_move_of_a_host_atom_angstrom": {"within 5 Å": 0.57, "beyond": 0.19}, "localised_orbitals": [{"eV": 0.13, "spin": "both", "filling": 1.0, "share_on_the_near_atoms": 0.71, "largest_shares": {"In142": 0.11, "In138": 0.1, "In158": 0.08, "In154": 0.08}}], "included_correction_for_periodic_images_eV": 0.02, "near_atoms_angstrom": {"In154": [-1.07, 1.58, 1.08], "In158": [1.08, -1.59, 1.1], "In138": [-1.11, -1.59, -1.07], "In142": [1.11, 1.59, -1.08], "P166": [2.73, -0.1, 2.72], "P168": [-2.74, 0.11, 2.71], "P134": [2.74, 0.09, -2.72], "P136": [-2.75, -0.11, -2.71], "P129": [0.03, -2.99, -2.92], "P152": [-2.93, 2.98, -0.02], "P149": [2.94, -2.98, -0.02], "P162": [0.04, 2.99, 2.93], "P130": [-0.01, 3.01, -2.93], "P161": [-0.03, -3.01, 2.94], "P151": [-2.96, -3.0, 0.02], "P150": [2.96, 3.0, 0.02], "In126": [1.48, -1.44, -4.33]}}, "change of HSE06's formation energy in a cell of twice the area, eV": -0.02, "higher_forms_without_the_electronic_search": {"r²SCAN": [{"eV_higher": 0.15, "net_spin_moment_mu_B": 0, "new_bonds_angstrom": {"In138–In142": 3.09, "In154–In158": 3.15}}, {"eV_higher": 0.29, "net_spin_moment_mu_B": 0, "new_bonds_angstrom": {"In138–In154": 3.03, "In142–In154": 3.07}}]}}], "to_add_to_HSE06's_formation_energies_eV": {"with P from InP that is in equilibrium with the element In": -0.67}, "HSE06's levels beyond that range, without the electronic search, eV": {"−1/−2": 1.38, "−1/−3": 1.32}, "charges_tried_and_not_held": {"r²SCAN": {"+3": "a hole lay in the stack's own filled states, wholly or in part", "+2": "a hole lay in the stack's own filled states, wholly or in part", "−4": "an electron lay in the stack's own empty states, wholly or in part"}}, "agreement_of_the_functionals": {"formation_energies_of_one_sign": "3 of 3"}, "run_times": ["r²SCAN relaxation in our DFT code, 22 runs (191 to 192 atoms): 85 to 2,615 s each on 16 vCPUs (AMD EPYC, AMD EPYC 9755, Intel Xeon, Intel Xeon 6975P-C).", "search of the defect's forms with the learned potential PET-MAD, 2 runs (191 atoms): 222 to 265 s each on 16 vCPUs (AMD EPYC).", "r²SCAN single point with a search for lower states in our DFT code, 6 runs (191 to 192 atoms): 127 to 465 s each on 32 vCPUs (AMD EPYC, Intel Xeon).", "r²SCAN rough single points on the proposed forms in our DFT code, 3 runs (191 atoms): 221 to 760 s each on 16 vCPUs (AMD EPYC, Intel Xeon).", "r²SCAN relaxation in our DFT code, 15 runs (191 atoms): 155 to 1,206 s each on 32 vCPUs (AMD EPYC, Intel Xeon).", "r²SCAN relaxation in our DFT code, 5 runs (191 atoms): 21 to 37 s each on one H100.", "relaxations with a learned potential, and not DFT, 10 runs (191 atoms): 5 to 13 s each on one shared H100.", "HSE06 relaxation in our DFT code, 8 runs (191 to 192 atoms): 293 to 1,177 s each on 32 vCPUs (AMD EPYC, AMD EPYC 9755, Intel Xeon).", "HSE06 single point with a search for lower states in our DFT code (192 atoms): 58 s on one H200.", "HSE06 single point with a search for lower states in our DFT code, 7 runs (191 atoms): 58 to 66 s each on one H100.", "HISS single point with a search for lower states in our DFT code, 4 runs (191 to 192 atoms): 73 to 100 s each on one H100.", "TASK single point with a search for lower states in our DFT code, 3 runs (191 atoms): 20 to 22 s each on one H100.", "TASK single point with a search for lower states in our DFT code (192 atoms): 143 s on 32 vCPUs (AMD EPYC).", "HSE06 relaxation in our DFT code, 4 runs (383 to 384 atoms): 61 to 321 s each on one H100."]}